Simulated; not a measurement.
{"formula": "LaRu2As2", "space_group": "I4/mmm", "property": "electric field gradients and quadrupole couplings", "method": {"name": "r²SCAN", "program": "dft", "known_error": "In our tests on 74 crystals, 83 quadrupole couplings of various elements lay typically 10% from the measured ones, and within 25% four times in five, though small ones can be far off."}, "notes": ["The gradients are for atoms at rest. Vzz is the tensor's principal value of largest size. A coupling is the size of eQVzz/h, for the isotope's tabulated quadrupole moment Q (Stone, IAEA, INDC(NDS)-0833, 2021)."], "caution": "Some of these results are doubtful; see the notes after them.", "values": {"sites": {"La": {"Vzz_1e21_V_per_m2": -5.55, "asymmetry": 0.0, "isotope": "139La", "quadrupole_coupling_size_MHz": 27.7, "highest_NQR_line_MHz": 5.93}, "Ru": {"Vzz_1e21_V_per_m2": 1.56, "asymmetry": 0.0, "isotope": "101Ru", "quadrupole_coupling_size_MHz": 17.4, "highest_NQR_line_MHz": 5.21}, "As": {"Vzz_1e21_V_per_m2": 4.85, "asymmetry": 0.0, "Vzz_axis": "along c", "isotope": "75As", "quadrupole_coupling_size_MHz": 36.5, "highest_NQR_line_MHz": 18.2}}}, "structure": {"cell": {"a": 4.176, "c": 10.943}, "sites": [["La", "2a", 0, 0, 0], ["Ru", "4d", 0, 0.5, 0.25], ["As", "4e", 0, 0, 0.362]], "relaxed_in": "r²SCAN", "starting_structure": "a calculated one from the Materials Project"}, "ground_state": {"method": "r²SCAN", "program": "dft", "energy_above_hull_meV_per_atom": 8, "magnetic_order": "none"}, "notes_on_the_results": {"notes": ["By Löwdin's projections, As's p orbital along the axis of Vzz holds 1.13 electrons, and the two across it 1.18 each on average. These counts move charge from anions to cations, so they compare only between sites with like neighbours, and to about 0.03 electron. So small an imbalance says little about the gradient.", "At La and Ru, a coarser mesh of k-points may change the gradient by up to a quarter, or by 0.04 × 10²¹ V/m² where it is small."]}, "run_times": {"this_property": ["r²SCAN single point with electric field gradients, 2 runs (5 atoms): 8 s (1,944 k-points) and 15 s (4,000 k-points) on 4 vCPUs (AMD EPYC).", "r²SCAN single point (5 atoms, 864 k-points): 6 s on 4 vCPUs (AMD EPYC).", "Together these used 1.9 vCPU-minutes."]}}